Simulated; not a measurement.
{"formula": "C7H11NO5", "space_group": "P-1", "property": "relaxed structure and formation energy", "method": {"name": "r²SCAN+rVV10", "program": "dft", "known_error": "On molecular and organic crystals with hydrogen in our tests, none with a Hubbard U, it put 14 formation energies 0.1 eV per atom below their measured enthalpies, and made volumes 5% too small, on average. Its competing phases and elements may have used any of our builds. Put on one zero, their energies agreed within 0.13 meV per atom in nine of ten, but about one magnetic run in fifty ended in another state."}, "notes": ["The hull is built from a list of measured and predicted phases of these elements, in the same method. Most of those were relaxed by a learned potential and then loosely by DFT, which in a few left the potential's cell as it was.", "The formation energy leaves out zero-point energy, which matters with so much hydrogen.", "The cohesive energy is relative to free atoms, and not to free molecules.", "An organic compound can lie far above the hull and still keep, since its bonds change only over high barriers.", "The groups are judged by their atoms' distances, and leave out bonds to metals.", "A label such as C1 counts that element's sites, in the structure's order.", "The formation energy is relative to graphite, H₂ molecules, O₂ molecules and N₂ molecules.", "Our list of phases has no other structure of this formula, so none was compared.", "In a crystal of molecules, the gap in r²SCAN+rVV10 was typically 35 to 45% narrower than by G₀W₀ in our tests."], "structure": {"cell": {"a": 6.58, "b": 6.964, "c": 9.688, "alpha": 73.51, "beta": 80.11, "gamma": 73.94}, "sites": [["C", "2i", 0.0343, 0.2064, 0.0454], ["C", "2i", 0.1975, 0.7381, 0.8883], ["C", "2i", 0.2052, 0.0345, 0.6879], ["C", "2i", 0.2251, 0.1316, 0.541], ["C", "2i", 0.2544, 0.7114, 0.6386], ["C", "2i", 0.2623, 0.011, 0.4414], ["C", "2i", 0.2751, 0.8015, 0.4919], ["H", "2i", 0.1421, 0.5414, 0.1787], ["H", "2i", 0.174, 0.1193, 0.7702], ["H", "2i", 0.225, 0.3889, 0.3958], ["H", "2i", 0.2539, 0.5716, 0.908], ["H", "2i", 0.2647, 0.5487, 0.6838], ["H", "2i", 0.295, 0.7944, 0.9413], ["H", "2i", 0.2779, 0.0816, 0.3262], ["H", "2i", 0.3034, 0.706, 0.4167], ["H", "2i", 0.3618, 0.5642, 0.2038], ["H", "2i", 0.3519, 0.2503, 0.8795], ["H", "2i", 0.4074, 0.8813, 0.1316], ["O", "2i", 0.0708, 0.3118, 0.9181], ["O", "2i", 0.164, 0.0642, 0.1173], ["O", "2i", 0.2079, 0.3333, 0.5052], ["O", "2i", 0.269, 0.4671, 0.2303], ["O", "2i", 0.5038, 0.7475, 0.1668], ["N", "2i", 0.2229, 0.8301, 0.7324]], "relaxed_in": "r²SCAN+rVV10", "before_relaxation": {"source": "a measured one from the Crystallography Open Database", "space_group": "P-1", "cell": {"a": 6.905, "b": 7.009, "c": 10.074, "alpha": 71.62, "beta": 76.09, "gamma": 71.93}, "sites": [["C", "2i", 0.0323, 0.2224, 0.0415], ["C", "2i", 0.193, 0.7334, 0.8885], ["C", "2i", 0.2063, 0.0302, 0.6869], ["C", "2i", 0.2265, 0.1261, 0.5432], ["C", "2i", 0.2486, 0.7082, 0.6454], ["C", "2i", 0.2591, 0.0069, 0.4494], ["C", "2i", 0.2693, 0.7981, 0.5025], ["H", "2i", 0.164, 0.531, 0.193], ["H", "2i", 0.1834, 0.1082, 0.7512], ["H", "2i", 0.229, 0.378, 0.4151], ["H", "2i", 0.2504, 0.5842, 0.907], ["H", "2i", 0.2546, 0.5672, 0.6806], ["H", "2i", 0.2697, 0.7877, 0.9307], ["H", "2i", 0.2739, 0.067, 0.3523], ["H", "2i", 0.2904, 0.7169, 0.4404], ["H", "2i", 0.339, 0.576, 0.208], ["H", "2i", 0.395, 0.217, 0.901], ["H", "2i", 0.404, 0.893, 0.131], ["O", "2i", 0.0616, 0.3083, 0.9121], ["O", "2i", 0.1642, 0.1092, 0.115], ["O", "2i", 0.2123, 0.3291, 0.5056], ["O", "2i", 0.2696, 0.484, 0.2353], ["O", "2i", 0.4905, 0.7744, 0.1564], ["N", "2i", 0.2195, 0.8263, 0.7342]]}}, "values": {"formation_energy_eV_per_atom": -0.541, "energy_above_hull_meV_per_atom": 162, "cohesive_energy_eV_per_atom": 4.65, "band_gap_eV": 2.93, "gap_is_direct": false, "least_direct_gap_eV": 2.96, "density_g_per_cm3": 1.54, "volume_Å3_per_atom": 8.48, "magnetic_order": "none", "covalent_groups_of_non_metals_per_formula_unit": {"C7H7NO3": 1, "H2O": 2}, "dimensions_of_bonding": 0, "is_polar": false, "nearest_neighbours_Å": {"H–O": 0.98, "C–H": 1.08, "C–O": 1.24, "C–N": 1.34}, "neighbours": {"C1": "2 O at 1.24 and 1.27 Å (127° apart) and 1 C at 1.54 Å", "C2": "2 H at 1.09 Å (109° apart), 1 N at 1.46 Å and 1 C at 1.54 Å (N–C–C 113°)", "C3 and C5": "1 H at 1.08 Å, 1 N at 1.34 to 1.35 Å and 1 C at 1.38 to 1.39 Å (N–C–C 119 to 121°)", "C4": "1 O at 1.32 Å and 2 C at 1.39 and 1.40 Å", "C6 and C7": "1 H at 1.08 Å and 2 C at 1.38 to 1.40 Å (C–C–C 119 to 121°)", "H1, H3, H9 and H11": "1 O at 0.98 to 1.02 Å, facing 1 O at 1.54 to 1.75 Å (O–H···O 156 to 176°)", "H2, H4, H5, H6, H7 and H8": "1 C at 1.08 to 1.09 Å", "H10": "1 O at 0.98 Å, facing 1 O at 1.78 Å (O–H···O 163°)", "O1 and O2": "1 C at 1.24 to 1.27 Å", "O3": "1 H at 1.02 Å and 1 C at 1.32 Å", "O4 and O5": "2 H at 0.98 to 0.99 Å (105 to 109° apart)", "N": "3 C (1 at 1.34, 1 at 1.35 and 1 at 1.46 Å)"}, "lowest_mixture_of_other_formulas": [{"formula": "H2O", "space_group": "R-3", "share_of_atoms": 0.375, "formation_energy_eV_per_atom": -1.067, "structure_is_from": "the Materials Project"}, {"formula": "(NH4)2CO3·H2O", "space_group": "Pnma", "share_of_atoms": 0.354, "formation_energy_eV_per_atom": -0.855, "structure_is_from": "OQMD"}, {"formula": "C", "share_of_atoms": 0.271}], "energy_above_that_mixture_meV_per_atom": 162}, "measured": ["Measured at 295 K: a = 6.905 Å, b = 7.009 Å, c = 10.074 Å, α = 71.62°, β = 76.09° and γ = 71.93° (Acta Crystallographica E, 2005; COD 2200008). The relaxed volume is 6.3% smaller. In the measured cell, the relaxed fractional coordinates put the farthest atom 0.38 Å from its measured place.", "Measured: volume 9.05 Å³/atom (295 K, diffraction)."], "notes_on_the_results": {"notes": ["DFT reaches this structure both by itself and after a learned potential has taken the relaxation's first steps. No distortion of lower symmetry was looked for, except any that an order of spins or orbitals brings, so the crystal may be unstable against one.", "Its volume ends 6% smaller than in the measured structure from which it began. The calculation leaves out thermal and zero-point expansion.", "The strongest bonds, judged by their lengths, form separate C₇H₇O₃N and H₂O groups, and the shortest contact between those is H–O at 1.54 Å. Between atoms other than H it is O–O at 2.56 Å.", "No moments survive from a start with parallel spins.", "The band gap is indirect, from the zone-boundary point k = (0, 0, 0.5) to the zone-boundary point k = (0, 0.5, 0). The least direct gap lies at the zone-boundary point k = (0, 0, 0.5). Here k is in the reciprocal axes of the conventional cell."]}, "run_times": {"relaxation_and_ground_state": ["The learned potential PET-MAD, first guess at the structure, which DFT may not use (48 atoms): 38 s on 4 vCPUs (AMD EPYC).", "r²SCAN+rVV10 single point, 2 runs (48 atoms, 24 k-points, spin-polarised): 8 to 14 s each on 16 vCPUs (AMD EPYC).", "r²SCAN+rVV10 relaxation, 5 runs (48 atoms): from 9 s (32 k-points, 2 steps) to 34 s (18 k-points, 12 steps) on 16 vCPUs, summing to 1.7 min.", "r²SCAN+rVV10 single point with band energies, 2 runs (48 atoms, 32 k-points): 19 s (bands at 116 k-points) and 23 s (bands at 45 k-points) on 16 vCPUs.", "Together these used 47 vCPU-minutes."]}}